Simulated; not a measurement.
{"formula": "CsMnTe2", "space_group": "C2/m", "property": "band gap", "method": {"name": "HSE06, without phonons or spin–orbit coupling, but for the values that name the coupling", "program": "dft", "known_error": "In our tests on 44 magnetic insulators of 3d metals, HSE06 missed the measured gap, mostly an edge of absorption, by 0.7 eV on average, and was usually too wide."}, "notes": ["HSE06's band edges were sought on its k-mesh, at points where the ground state's bands lie at or near their edges, and where its own levels pointed to a narrower gap. So a place that symmetry doesn't fix is usually taken from those bands, and is only rough.", "HSE06 can hold up moments and open a false gap in a compound that is really a metal, as many with one d electron or a mixed valence are.", "That is with the moments along c, and is only an estimate, since a magnet's band edges may be other states in the two methods.", "Coordinates of k are in the reciprocal axes of the conventional cell.", "The remaining notes are on the crystal's structure and ground state.", "r²SCAN+rVV10 can choose the wrong magnetic order, or give one to a crystal that really has none."], "caution": "The crystal's structure or ground state is in some doubt; see the notes after the results.", "structure": {"cell": {"a": 20.655, "b": 3.93, "c": 7.182, "beta": 109.32}, "sites": [["Cs", "4i", 0.0841, 0, 0.3357], ["Mn", "4i", 0.1789, 0, 0.8822], ["Te", "4i", 0.2638, 0, 0.2728], ["Te", "4i", 0.4136, 0, 0.1362]], "relaxed_in": "r²SCAN+rVV10", "starting_structure": "a calculated one from the Alexandria database"}, "values": {"band_gap_eV": 0.34, "gap_type": "indirect", "valence_top_at": "Γ", "conduction_bottom_at": "near k = (0.97, 0.24, −0.5)", "least_direct_gap_eV": 0.95, "least_direct_gap_at": "near k = (0.3, 0.13, −0.01)", "band_gap_with_spin_orbit_eV": 0.25}, "ground_state": {"method": "r²SCAN+rVV10", "program": "dft", "energy_above_hull_meV_per_atom": 51, "band_gap_eV": 0.27, "band_gap_with_spin_orbit_eV": 0.18, "magnetic_order": "antiferromagnetic"}, "notes_on_the_results": {"notes": ["The gap with spin–orbit coupling is HSE06's, less the 0.09 eV that the coupling takes from the gap in r²SCAN+rVV10 on this structure.", "The remaining notes are on the crystal's structure and ground state.", "The crystal's relaxation began in space group P-1 with 8 atoms in the primitive cell, and ended within 0.03 Å of the higher symmetry of space group C2/m.", "Learned potentials relaxed some other structures of this formula and put them higher, and DFT didn't calculate them, so one may still be lower.", "Against the structure on which the magnetic orders were first compared, the lowest one's relaxation strains the crystal by up to 2.4% and shifts atoms by up to 0.08 Å.", "Calculated moments can open a gap as narrow as this crystal's in one that is really a metal, as r²SCAN's do in TaSe₂, though a real gap may also be wider."]}, "run_times": {"this_property": ["HSE06 single point with band energies, 7 runs (8 atoms, 30 k-points, spin-polarised): from 33 s to 97 s (both of those: bands at 15 k-points) on 16 vCPUs, summing to 6.1 min.", "PBEsol+U single point, 2 runs (8 atoms, 12 k-points, spin-polarised): 9 to 13 s each on 4 vCPUs (Intel Xeon).", "PBEsol+U search for the lowest filling of the orbitals (8 atoms, 12 k-points, spin-polarised, light settings): 9 s on 4 vCPUs (Intel Xeon).", "Together these used 99 vCPU-minutes."]}}